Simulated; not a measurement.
{"formula": "YGa3(BO3)4", "space_group": "R32", "property": "band gap", "method": {"name": "HSE06, without phonons or spin–orbit coupling, but for the values that name the coupling", "program": "dft"}, "notes": ["Coordinates of k are in the reciprocal axes of the conventional cell."], "values": {"band_gap_eV": 6.77, "gap_type": "indirect", "valence_top_at": "zone-boundary point k = (0, 1, 0.5)", "conduction_bottom_at": "Γ", "least_direct_gap_eV": 7.05, "least_direct_gap_at": "Γ", "band_gap_with_spin_orbit_eV": 6.77}, "structure": {"cell": {"a": 9.45, "c": 7.433}, "sites": [["Y", "3a", 0, 0, 0], ["Ga", "9d", 0.5511, 0, 0], ["B", "3b", 0, 0, 0.5], ["B", "9e", 0.4465, 0, 0.5], ["O", "9e", 0.5919, 0, 0.5], ["O", "9e", 0.8543, 0, 0.5], ["O", "18f", 0.0272, 0.2123, 0.1832]], "relaxed_in": "r²SCAN", "starting_structure": "a calculated one from the Materials Project"}, "ground_state": {"method": "r²SCAN", "program": "dft", "energy_above_hull_meV_per_atom": 5, "band_gap_eV": 5.55, "magnetic_order": "none"}, "notes_on_the_results": {"notes": ["Spin–orbit coupling doesn't change the gap in r²SCAN on this structure, and so is taken not to change HSE06's."], "on_the_method": {"known_error": "In our tests on 19 crystals other than halides to which it gave over 6 eV, HSE06 missed the measured gap, mostly an edge of absorption, by 0.65 eV on average, and was usually too narrow."}}, "run_times": {"this_property": ["HSE06 single point with band energies (20 atoms, 28 k-points, bands at 4 k-points): 22 s on 16 vCPUs (AMD EPYC).", "r²SCAN+SOC single point with band energies (20 atoms, 54 k-points, with a search for the band edges over many further k-points): 29 s on 16 vCPUs (AMD EPYC).", "Together these used 14 vCPU-minutes.", "Of these, the runs added for a study of the band edges with spin–orbit coupling (methods run: r²SCAN+SOC) used 7.7 vCPU-minutes.", "A calculation may also rest on runs that weren't added for it."]}}